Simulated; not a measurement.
{"title": "NH₂* + H* → NH₃(g), at two neighbouring top atoms (Ga–NH₂ and Ga–H) on otherwise H-covered GaN(0001)", "sort": "recombinative desorption", "process": "epitaxy on GaN from the vapour, or its doping, pretreatment or contamination", "equation": "NH₂* + H* → NH₃(g)", "surface": "H-covered GaN(0001): the face that ends in Ga. Three top atoms in four bear H, except at the reacting site. The site is two neighbouring top atoms (Ga and Ga), of which the first bears NH₂ and the second H. In the equation, * marks a group on the surface.", "series": [{"series": "recombinative desorption, as the reaction changes (crystal: GaN; face: (0001); cover of the other sites: H; site: two neighbouring top atoms)", "what_changes": "the reaction", "here": "NH₂* + H* → NH₃(g), at two neighbouring top atoms (Ga–NH₂ and Ga–H), with one top atom in four uncovered"}, {"series": "recombinative desorption, as the crystal changes (reaction: NH₂* + H* → NH₃(g); face: (0001); cover of the other sites: H; site: two neighbouring top atoms)", "what_changes": "the crystal", "here": "GaN, at two neighbouring top atoms (Ga–NH₂ and Ga–H), with one top atom in four uncovered"}, {"series": "recombinative desorption, as the face changes (reaction: NH₂* + H* → NH₃(g); crystal: GaN; cover of the other sites: H)", "what_changes": "the face", "here": "(0001), at two neighbouring top atoms (Ga–NH₂ and Ga–H), with one top atom in four uncovered"}, {"series": "recombinative desorption, as the site's atoms change (reaction: NH₂* + H* → NH₃(g); crystal: GaN; face: (0001); cover of the other sites: H; site: two neighbouring top atoms)", "what_changes": "the site's atoms", "here": "at two neighbouring top atoms (Ga–NH₂ and Ga–H), with one top atom in four uncovered"}, {"series": "recombinative desorption, as the strain changes (reaction: NH₂* + H* → NH₃(g); crystal: GaN; face: (0001); cover of the other sites: H; at two neighbouring top atoms (Ga–NH₂ and Ga–H), with one top atom in four uncovered)", "what_changes": "the strain", "here": "none"}, {"series": "recombinative desorption, as a guest atom changes (reaction: NH₂* + H* → NH₃(g); crystal: GaN; face: (0001); cover of the other sites: H; at two neighbouring top atoms (Ga–NH₂ and Ga–H), with one top atom in four uncovered)", "what_changes": "a guest atom", "here": "none"}], "method": {"slab": "The slab has 8 atomic layers, and was built at the bulk's r²SCAN+rVV10 lattice constants. Its lowest two layers are held, as is the underside's ending of H on three dangling bonds in four and BF₃ on the fourth. The top's reconstruction and cover were chosen, and weren't tested against others. For this record DFT relaxed all but the 45 held atoms of the slab's 128 (Ga₄₈B₃N₄₉H₁₉F₉), in a periodic cell of 11.01 by 11.01 Å at 120° (1.05 nm²) that is 25 Å high.", "dft": "Plane-wave PAW DFT in our DFT code, with a cutoff of 570 eV (around which the plane waves fade out), a 2×2 mesh of k-points shifted from Γ by 0.5 and 0.5 of a step, Gaussian smearing of 0.02 eV and a dipole correction. Each gas is one molecule in a box, at the same cutoff. Structures were converged on r²SCAN+rVV10's own forces, to 0.03 eV/Å unless a doubt says otherwise, by our optimiser, in which a learned potential only chooses the next point. Each energy is then a single point with a search for lower electronic states, magnetic ones included. The values in HSE06-D3(BJ), rev-vdW-DF2, RPBE and ωB97M-V are such single points on r²SCAN+rVV10's structures, and not those methods' own minima or saddles. RPBE has no dispersion term, so can put a state that dispersion binds, as it does a large adsorbed molecule, far too high.", "search": "Paths were searched with the potential PET-MAD (PET-MAD-S 1.6, learned from r²SCAN without spin), with D3(BJ) added. From 1 choice of reacting atoms it relaxed 95 poses with the bonds half made, tried to climb from 1 of them to saddles, and drove the bonds from 10 other starts, and found 11 paths, repeats included. One of the lowest paths was then tried in DFT. Each saddle has a negative curvature in DFT, and was followed down on both sides. A lower path, or another reaction altogether, may exist.", "zero_point_terms": "They are harmonic, from the vibrations of 11 atoms at and around the reacting bonds, with all the others held. Each is for r²SCAN+rVV10's own states, and needn't suit a method whose value is between others."}, "known_errors": ["This sort of step missed our check against measurements. Against 6 measured barriers to the desorption of H₂ from Si, Ge and diamond, and of HCl and HBr from Ge, with zero-point terms added and the lowest of our mechanisms for each, r²SCAN+rVV10 was off by 0.33 eV on average (15% of their mean size), and too high in 4. On the same structures the error was 0.34 eV (15%) in HSE06-D3(BJ), 0.43 eV (19%) in rev-vdW-DF2, 0.49 eV (21%) in RPBE. Of 8 differences over 0.3 eV between those cases, r²SCAN+rVV10 had the right sign in 8, and was off by 0.63 eV (39%) on average. Most of the references rest on desorption peaks with an assumed prefactor, and are uncertain by about 15%. The largest misses, on diamond, are each for one mechanism. ", "In 94 random steps of this kind, a second search with two to four times the tries found a path more than 0.1 eV lower, or one with no barrier, in 6, where barriers averaged 1.0 eV. Six slower ones hadn't ended, and neither search can find a mechanism that wasn't among its routes.", "On our structures, mostly of non-metals, VASP's single points repeated 133 of r²SCAN+rVV10's barriers to 0.008 eV on average (1% of their mean size), and 159 reaction energies to 0.012 eV (1%). A finer k-mesh moved such values by under 0.01 eV on average (under 1%), and by 0.17 eV at most.", "Energies are electronic ones, extrapolated to no smearing, with no zero-point, thermal or entropy terms and no spin–orbit coupling. They hold for this slab and coverage, and the slab's size wasn't varied for this case."], "doubts": ["Some of these results are doubtful; see the notes after them."], "reacting_bonds": {"site_and_mechanism": "the two groups join and leave", "bonds_to_form": ["N126–H125"], "bonds_to_break": ["Ga3–H125"], "bonds_free_to_break_or_stay": ["Ga6–N126"]}, "outcome": "One saddle was found on the path. The path's largest rise is from the surface before the step to the products apart.", "values": [{"quantity": "barrier", "definition": "The energy of the saddle less that of the surface before the step.", "eV": {"r²SCAN+rVV10": 1.62, "HSE06-D3(BJ)": 1.69, "rev-vdW-DF2": 1.44, "RPBE": 1.4, "ωB97M-V": 1.89}, "agreement": "The slab's 4 methods with dispersion span 0.45 eV, or 28% of r²SCAN+rVV10's value.", "zero_point_term_to_add_eV": {"r²SCAN+rVV10": -0.09}}, {"quantity": "reverse barrier", "definition": "The energy of the saddle less that of the path's end.", "eV": {"r²SCAN+rVV10": 0.45, "HSE06-D3(BJ)": 0.52, "rev-vdW-DF2": 0.48, "RPBE": 0.5, "ωB97M-V": 0.66}, "agreement": "The slab's 4 methods with dispersion span 0.21 eV, or 47% of r²SCAN+rVV10's value.", "zero_point_term_to_add_eV": {"r²SCAN+rVV10": -0.18}}, {"quantity": "largest rise", "definition": "Each method's own largest rise from one state to a later one, between the reactants and the products, among the states that it calculated. In r²SCAN+rVV10 it's from the surface before the step to the products apart.", "eV": {"r²SCAN+rVV10": 2.86, "HSE06-D3(BJ)": 2.95, "rev-vdW-DF2": 2.64, "RPBE": 2.05, "ωB97M-V": 3.11}, "agreement": "The slab's 4 methods with dispersion span 0.47 eV, or 16% of r²SCAN+rVV10's value.", "zero_point_term_to_add_eV": {"r²SCAN+rVV10": -0.04}}, {"quantity": "reaction energy", "definition": "The energy of the products apart less that of the surface before the step. It's negative where the step releases energy. The surface after is the lowest of 2 relaxed forms.", "eV": {"r²SCAN+rVV10": 2.86, "HSE06-D3(BJ)": 2.95, "rev-vdW-DF2": 2.64, "RPBE": 2.05, "ωB97M-V": 3.11}, "agreement": "The slab's 4 methods with dispersion agree on the sign, and span 0.47 eV, or 16% of r²SCAN+rVV10's value. RPBE, without dispersion, has the same sign as r²SCAN+rVV10.", "zero_point_term_to_add_eV": {"r²SCAN+rVV10": -0.04}}, {"quantity": "reaction energy before anything leaves", "definition": "The energy of the path's end less that of the surface before the step.", "eV": {"r²SCAN+rVV10": 1.17, "HSE06-D3(BJ)": 1.17, "rev-vdW-DF2": 0.96, "RPBE": 0.9, "ωB97M-V": 1.23}, "agreement": "The slab's 4 methods with dispersion agree on the sign, and span 0.27 eV, or 23% of r²SCAN+rVV10's value. RPBE, without dispersion, has the same sign as r²SCAN+rVV10.", "zero_point_term_to_add_eV": {"r²SCAN+rVV10": 0.09}}, {"quantity": "desorption energy of what leaves", "definition": "The energy of the products apart less that of the path's end. It includes the surface's relaxation afterwards, and no barrier to it was searched for.", "eV": {"r²SCAN+rVV10": 1.69, "HSE06-D3(BJ)": 1.78, "rev-vdW-DF2": 1.68, "RPBE": 1.15, "ωB97M-V": 1.88}, "agreement": "The slab's 4 methods with dispersion agree on the sign, and span 0.20 eV, or 12% of r²SCAN+rVV10's value. RPBE, without dispersion, has the same sign as r²SCAN+rVV10.", "zero_point_term_to_add_eV": {"r²SCAN+rVV10": -0.12}}], "rate_constants": {"about": "log₁₀ of rates in s⁻¹ over one saddle at one site, by harmonic transition-state theory. Each takes its method's energies, and r²SCAN+rVV10's quantum vibrations of the atoms that the zero-point terms cover, with those under 50 cm⁻¹ raised to that. The spread is that of the methods with dispersion. It isn't the whole error, since tunnelling, other paths, anharmonic motion and the other atoms' entropy are left out. None is given where a barrier is too low for the theory, or from a molecule that the method binds by under 3kT. They haven't been checked against measurements, and aren't rates of growth or etching.", "tables": [{"of": "From the surface before the step over the saddle. The products lie above this saddle, so the whole step can be far slower.", "rates": [{"celsius": 700, "log10_per_second": {"r²SCAN+rVV10": 5.7, "HSE06-D3(BJ)": 5.3, "rev-vdW-DF2": 6.6, "RPBE": 6.8, "ωB97M-V": 4.3}, "spread_in_decades": 2.3}, {"celsius": 900, "log10_per_second": {"r²SCAN+rVV10": 7.1, "HSE06-D3(BJ)": 6.8, "rev-vdW-DF2": 7.9, "RPBE": 8.0, "ωB97M-V": 5.9}, "spread_in_decades": 2.0}, {"celsius": 1100, "log10_per_second": {"r²SCAN+rVV10": 8.1, "HSE06-D3(BJ)": 7.8, "rev-vdW-DF2": 8.7, "RPBE": 8.9, "ωB97M-V": 7.1}, "spread_in_decades": 1.6}]}, {"of": "Backwards from the path's end over the saddle. The molecule can desorb instead, so this doesn't rank gases by how readily they react.", "rates": [{"celsius": 700, "log10_per_second": {"r²SCAN+rVV10": 11.0, "HSE06-D3(BJ)": 10.6, "rev-vdW-DF2": 10.8, "RPBE": 10.8, "ωB97M-V": 9.9}, "spread_in_decades": 1.1}, {"celsius": 900, "log10_per_second": {"r²SCAN+rVV10": 11.3, "HSE06-D3(BJ)": 11.0, "rev-vdW-DF2": 11.2, "RPBE": 11.1, "ωB97M-V": 10.4}, "spread_in_decades": 0.9}, {"celsius": 1100, "log10_per_second": {"r²SCAN+rVV10": 11.5, "HSE06-D3(BJ)": 11.3, "rev-vdW-DF2": 11.4, "RPBE": 11.3, "ωB97M-V": 10.7}, "spread_in_decades": 0.8}]}]}, "states": {"about": "All of these are r²SCAN+rVV10's, unless a key names another method. An atom's number is its place in the cell, and a bonded neighbour is any atom within about 1.3 times the sum of the covalent radii, which at a saddle can be a mere contact. Energies count from the surface before the step, with any arriving gas far away. An imaginary wavenumber is from DFT's curvature along a direction that the optimiser's model gave, so its size is a lower limit. Stiff vibrations are the harmonic ones above 1300 cm⁻¹, of the atoms around the reacting bonds alone. Atoms' moments are Hirshfeld's. A slab's gap and edges are those of the whole thin slab at its k-points, surface states and underside included, so they aren't the material's own. Those points omit Γ, so they can overstate even the slab's gap, and serve only to compare states. Where a molecule has no bound empty level, its LUMO is a state of its box. The dipole is the whole cell's, and is positive where its positive end is on top.", "in_order": [{"state": "the surface before the step", "is": "a minimum", "energy_eV": 0.0, "lengths_Å": {"N126–H125": 2.81, "Ga3–H125": 1.56, "Ga6–N126": 2.08}, "stiff_vibrations_per_cm": [1542, 1945, 3431, 3526], "bonded_neighbours_Å": {"Ga3": "H125 1.56, N15 1.96, N13 1.96, N17 1.97", "Ga6": "N16 1.92, N17 1.93, N20 1.99, N126 2.08", "H125": "Ga3 1.56", "N126": "H128 1.02, H127 1.02, Ga6 2.08, Ga1 2.09"}, "bader_charges_e": {"Ga3": 1.51, "Ga6": 1.66, "H125": -0.4, "N126": -1.3}, "gap_eV": {"r²SCAN+rVV10": 3.23, "HSE06-D3(BJ)": 4.12}, "band_edges_from_the_vacuum_eV": {"r²SCAN+rVV10": {"highest_filled": -6.6, "lowest_empty": -3.37}, "HSE06-D3(BJ)": {"highest_filled": -7.12, "lowest_empty": -3.0}}, "dipole_e_Å": 0.96}, {"state": "the path's start", "is": "a minimum", "energy_eV": 0.0, "lengths_Å": {"N126–H125": 2.81, "Ga3–H125": 1.56, "Ga6–N126": 2.07}}, {"state": "the saddle", "is": "a saddle", "energy_eV": 1.62, "lengths_Å": {"N126–H125": 1.42, "Ga3–H125": 1.82, "Ga6–N126": 1.94}, "angles_deg": {"Ga3–H125–N126": 140, "Ga6–N126–H125": 96}, "imaginary_wavenumber_per_cm": 1205, "stiff_vibrations_per_cm": [1551, 3467, 3563], "bonded_neighbours_Å": {"Ga3": "H125 1.82, N15 2.06, N13 2.07, N17 2.08", "Ga6": "N17 1.92, N126 1.94, N16 1.95, N20 1.96", "H125": "Ga3 1.82", "N126": "H127 1.02, H128 1.02, Ga6 1.94"}, "bader_charges_e": {"Ga3": 0.95, "Ga6": 1.69, "H125": 0.12, "N126": -1.21}, "gap_eV": {"r²SCAN+rVV10": 1.5, "HSE06-D3(BJ)": 2.13}, "dipole_e_Å": 0.95, "other_bonds_since_the_reactants": "Ga1–N126 parted"}, {"state": "the path's end", "is": "a minimum", "energy_eV": 1.17, "lengths_Å": {"N126–H125": 1.03, "Ga3–H125": 2.71, "Ga6–N126": 2.04}, "stiff_vibrations_per_cm": [1614, 1627, 3199, 3448, 3540], "bonded_neighbours_Å": {"Ga3": "N13 2.14, N15 2.14, N17 2.15", "Ga6": "N17 1.88, N16 1.93, N20 1.93, N126 2.04", "H125": "N126 1.03", "N126": "H127 1.02, H128 1.02, H125 1.03, Ga6 2.04"}, "bader_charges_e": {"Ga3": 0.64, "Ga6": 1.69, "H125": 0.43, "N126": -1.18}, "gap_eV": {"r²SCAN+rVV10": 1.24, "HSE06-D3(BJ)": 1.78}, "dipole_e_Å": 1.09, "other_bonds_since_the_reactants": "Ga1–N126 parted"}, {"state": "the surface after the step", "is": "a minimum", "bonded_neighbours_Å": {"Ga3": "N17 1.97, N13 1.99, N15 2.01", "Ga6": "N17 1.97, N16 1.99, N20 2.01"}, "bader_charges_e": {"Ga3": 1.12, "Ga6": 1.12}, "moments_muB": {"cell": 0.0, "Ga3": -0.51, "Ga6": 0.51}, "gap_eV": {"r²SCAN+rVV10": 1.36, "HSE06-D3(BJ)": 1.85}, "band_edges_from_the_vacuum_eV": {"r²SCAN+rVV10": {"highest_filled": -5.29, "lowest_empty": -3.93}, "HSE06-D3(BJ)": {"highest_filled": -5.46, "lowest_empty": -3.61}}, "dipole_e_Å": 0.69}, {"state": "the leaving gas", "is": "a molecule of NH₃", "lengths_Å": {"N126–H125": 1.01}, "stiff_vibrations_per_cm": [1669, 1669, 3474, 3593, 3593], "bonded_neighbours_Å": {"H125": "N126 1.01", "N126": "H128 1.01, H125 1.01, H127 1.01"}, "bader_charges_e": {"H125": 0.35, "N126": -1.05}, "homo_lumo_gap_eV": {"r²SCAN+rVV10": 6.23, "HSE06-D3(BJ)": 6.76}}]}, "structures": {"about": "Positions in Å of the reacting groups and the atoms that hold them, with the vacuum along +z. The slab is periodic in its plane, so two bonded atoms may be printed a cell apart. The minima and saddles are r²SCAN+rVV10's.", "the path's start": "Ga1 3.65 0.16 16.36; Ga3 0.87 1.59 16.49; Ga6 3.64 2.99 16.36; N13 1.81 0.02 15.77; N15 -0.94 1.56 15.73; N16 4.69 1.59 15.58; N17 1.82 3.16 15.77; N20 4.56 4.69 15.86; H125 0.73 1.62 18.04; N126 3.53 1.58 17.88; H127 2.75 1.58 18.53; H128 4.39 1.58 18.42", "the saddle": "Ga1 3.65 -0.01 16.03; Ga3 0.96 1.61 16.72; Ga6 3.61 3.16 16.39; N13 1.80 -0.01 15.76; N15 -0.89 1.56 15.80; N16 4.59 1.60 15.76; N17 1.82 3.21 15.72; N20 4.60 4.74 15.79; H125 2.08 2.10 18.07; N126 3.27 2.85 18.27; H127 2.95 3.64 18.82; H128 3.98 2.36 18.80", "the path's end": "Ga1 3.64 -0.01 16.05; Ga3 0.95 1.59 16.86; Ga6 3.63 3.18 16.31; N13 1.80 -0.03 15.76; N15 -0.90 1.56 15.79; N16 4.60 1.60 15.77; N17 1.83 3.21 15.75; N20 4.61 4.76 15.77; H125 2.80 2.57 18.58; N126 3.64 3.12 18.34; H127 3.56 4.03 18.80; H128 4.47 2.66 18.70"}, "notes_on_the_results": {"doubts": ["As relaxed, the surface differs from the surface as it was built and described: it has gained 1 Ga–N bond.", "As the surface before the step was relaxed, Ga1–N126 formed, so it may differ from its description."]}, "run_times": ["relaxations with the learned potential PET-MAD and D3(BJ) (128 atoms): 127 s on 8 vCPUs (AMD EPYC).", "search for the step's paths with the learned potential PET-MAD and D3(BJ) (128 atoms): 1,772 s on 16 vCPUs (AMD EPYC).", "r²SCAN+rVV10 relaxation in our DFT code, with the learned potential PET-MAD choosing the steps, 4 runs (124 to 128 atoms): 168 to 245 s each on 16 vCPUs (AMD EPYC).", "r²SCAN+rVV10 single point in our DFT code, with a search for lower electronic states, 8 runs (124 to 128 atoms): 164 to 476 s each on 16 vCPUs (AMD EPYC).", "r²SCAN+rVV10 search for saddles and their ends in our DFT code, with the learned potential PET-MAD choosing the steps (128 atoms): 1,889 s on 16 vCPUs (AMD EPYC).", "r²SCAN+rVV10 relaxation of a molecule in our DFT code, with the learned potential PET-MAD choosing the steps (4 atoms): 31 s on 8 vCPUs (AMD EPYC).", "r²SCAN+rVV10 single point of a molecule in our DFT code, with a search for lower electronic states (4 atoms): 27 s on 8 vCPUs (AMD EPYC).", "rev-vdW-DF2 single point of a molecule in our DFT code, with a search for lower electronic states (4 atoms): 21 s on 8 vCPUs (AMD EPYC).", "RPBE single point of a molecule in our DFT code, with a search for lower electronic states (4 atoms): 12 s on 8 vCPUs (AMD EPYC).", "HSE06-D3(BJ) single point of a molecule in our DFT code, with a search for lower electronic states (4 atoms): 19 s on 8 vCPUs (AMD EPYC).", "ωB97M-V single point of a molecule in our DFT code, with a search for lower electronic states (4 atoms): 57 s on 8 vCPUs (AMD EPYC).", "rev-vdW-DF2 single point in our DFT code, with a search for lower electronic states (128 atoms): 133 s on 16 vCPUs (AMD EPYC).", "RPBE single point in our DFT code, with a search for lower electronic states (128 atoms): 146 s on 16 vCPUs (AMD EPYC).", "HSE06-D3(BJ) single point in our DFT code, with a search for lower electronic states (128 atoms): 25 s on one H200.", "ωB97M-V single point in our DFT code, with a search for lower electronic states (128 atoms): 61 s on one H200.", "rev-vdW-DF2 single points on 3 structures in our DFT code, with a search for lower electronic states (128 atoms): 555 s on 16 vCPUs (AMD EPYC).", "RPBE single points on 3 structures in our DFT code, with a search for lower electronic states (128 atoms): 516 s on 16 vCPUs (AMD EPYC).", "HSE06-D3(BJ) single points on 3 structures in our DFT code, with a search for lower electronic states (128 atoms): 66 s on one H200.", "ωB97M-V single points on 3 structures in our DFT code, with a search for lower electronic states (128 atoms): 198 s on one H200.", "r²SCAN+rVV10 force constants by finite differences in our DFT code, 4 runs (124 to 128 atoms): 1,246 to 1,688 s each on 16 vCPUs (AMD EPYC).", "r²SCAN+rVV10 force constants by finite differences in our DFT code (4 atoms): 77 s on 8 vCPUs (AMD EPYC)."]}